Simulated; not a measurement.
{"formula": "Ba6SrCa5", "space_group": "Cmmm", "property": "orbital make-up of the electronic states", "method": {"name": "r²SCAN, with Löwdin's projections of the states", "program": "our DFT code", "known_error": "In our tests on 61 crystals, our DFT code and VASP agreed within 0.05 eV on a centre and 1 point on a share nine times in ten, but another choice of orbitals often changes a share by 10 to 60% of itself, and typically moves a centre by 0.1 eV, or by 0.3 for an early metal's d and 0.7 for a metal's p."}, "notes": ["Our DFT code projects the states on free atoms' orbitals, made orthogonal by Löwdin's method, and our own script averages over energy, so counts and shares are approximate."], "caution": "The crystal's structure or ground state is in some doubt; see the notes after the results.", "values": {"filled_shells": null, "shares_at_the_fermi_level_percent": null}, "structure": {"cell": {"a": 6.794, "b": 20.438, "c": 9.656}, "sites": [["Ba", "4k", 0, 0, 0.2549], ["Ba", "8n", 0, 0.3306, 0.2526], ["Sr", "2b", 0.5, 0, 0], ["Ca", "2c", 0.5, 0, 0.5], ["Ca", "4i", 0, 0.1648, 0], ["Ca", "4j", 0, 0.1651, 0.5]], "relaxed_in": "r²SCAN", "starting_structure": "a calculated one from the Alexandria database"}, "ground_state": {"method": "r²SCAN", "program": "our DFT code", "energy_above_hull_meV_per_atom": 22, "magnetic_order": "ferromagnetic", "kind_of_order_is_decided_in_this_method": false}, "notes_on_the_results": {"notes": ["A run for this analysis departs from the ground state's: the energy differs by over 25 meV per atom and a moment differs by 0.42 μB. So one of the two isn't converged, or they are in different states. For that reason its figures, which follow, don't count as the crystal's values. Filled states per atom, of the shells that this analysis covers, with their centre, and in brackets their mean energies around the 10% and the 90% mark: Ba 5p, 6.0 electrons at −14.47 eV (−14.54 to −14.39). Energies are from the Fermi level, and states are counted down to −17 eV. A shell may have gaps between its marks, and a little weight in a distant band can pull either one far out.", "A run for this analysis departs from the ground state's: the energy differs by over 25 meV per atom and a moment differs by 0.42 μB. So one of the two isn't converged, or they are in different states. For that reason its figures, which follow, don't count as the crystal's values. States at the Fermi level, per eV and per atom of each element: Ba 5d 0.662, Sr 4d 0.317 and Ca 3d 0.235. So the states there are 63% Ba 5d, 5% Sr 4d, 19% Ca 3d and 13% in other orbitals. The d shells of Ba, Sr and Ca are wide enough to take in part of their neighbours' states, so their shares can be too high. All the states, of both spins, per eV and atom: 0.523 at the Fermi level. Below it they average 1.597 over 0.3 eV and 0.966 over 1.5 eV, and above it 1.571 and 1.893. Averaged over about 0.1 eV, the curve that gives those means has 1.758 at its own Fermi level, so the figures at the Fermi level depend much on how the states are smeared and sampled. Within 1.5 eV of the Fermi level, and averaged over about 0.1 eV, that density is highest (3.53) at +1.30 eV. It is lowest (0.61) at −0.90 eV.", "The remaining notes are on the crystal's structure and ground state.", "The magnetic order is undecided, since a rougher run with opposed spins, which are slight within the atomic spheres, ended near or below parallel spins and wasn't followed up. DFT often gives a metal weak moments that the real one lacks, so this one's may not be real."]}, "run_times": {"this_property": ["Our DFT code, r²SCAN single point with density of states, 4 runs (12 atoms, 700-point k-mesh for the density of states, spin-polarised): from 6.3 min (144 k-points) to 17 min (486 k-points) on 16 vCPUs (AMD EPYC), summing to 49 min.", "Of these, the runs added for the analysis of the shells (methods run: r²SCAN) used 6.3 vCPU-hours.", "Of these, the runs added for the analysis of the Fermi level (methods run: r²SCAN) used 6.9 vCPU-hours.", "A calculation may also rest on runs that weren't added for it."]}}